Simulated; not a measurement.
{"formula": "Ca3Ni7Pd2", "space_group": "R-3m", "property": "relaxed structure and formation energy", "method": {"name": "r²SCAN", "program": "dft", "known_error": "On magnetic metals in our tests, it missed measured formation enthalpies by 0.08 eV per atom and volumes by 2% on average. Its competing phases and elements may have used any of our builds. Put on one zero, their energies agreed within 0.13 meV per atom in nine of ten, but about one magnetic run in fifty ended in another state."}, "notes": ["A learned potential took the relaxation's first steps, and DFT finished it. No distortion of lower symmetry was looked for, except any that an order of spins or orbitals brings, so the crystal may be unstable against one.", "The hull is built from a list of measured and predicted phases of these elements, in the same method. Most of those were relaxed by a learned potential and then loosely by DFT, which in a few left the potential's cell as it was.", "In our tests the cohesive energies of 22 transition metals missed by 0.4 eV per atom on average, and a compound carries its elements' errors in proportion.", "The states at the Fermi level are averaged over about 0.1 eV.", "A label such as Ca1 counts that element's sites, in the structure's order.", "Our list of phases has no other structure of this formula, so none was compared.", "r²SCAN can give a metal moments that are too large, or that the real one lacks, and can choose the wrong order."], "caution": "Some of these results are doubtful; see the notes after them.", "values": {"formation_energy_eV_per_atom": -0.199, "energy_above_hull_meV_per_atom": 63, "cohesive_energy_eV_per_atom": 4.12, "band_gap_eV": 0.0, "states_at_fermi_level_per_eV_per_atom": 0.6, "unenhanced_sommerfeld_coefficient_mJ_per_K2_per_mol_of_atoms": 1.42, "density_g_per_cm3": 6.84, "volume_Å3_per_atom": 15.05, "magnetic_order": "ferromagnetic", "kind_of_order_is_decided_in_this_method": false, "net_moment_μB_per_formula_unit": 2.79, "dimensions_of_bonding": 3, "is_polar": false, "nearest_neighbours_Å": {"Ni–Ni": 2.48, "Ni–Pd": 2.55, "Ca–Ni": 2.86, "Ca–Pd": 2.89}, "neighbours": {"Ca1": "6 Pd at 2.89 Å, 12 Ni at 3.29 Å and 2 Ca at 3.49 Å", "Ca2": "12 Ni (6 at 2.86, 3 at 2.97 and 3 at 3.04 Å) and 4 Ca (3 at 3.18 and 1 at 3.49 Å)", "Ni1": "6 Ni at 2.48 Å and 6 Ca at 2.97 Å [icosahedron]", "Ni2": "5 Ni (1 at 2.48, 2 at 2.49 and 2 at 2.52 Å), 2 Pd at 2.55 and 2.59 Å and 5 Ca (2 at 2.86, 1 at 3.04 and 2 at 3.29 Å) [icosahedron]", "Pd": "6 Ni (3 at 2.55 and 3 at 2.59 Å), 3 Ca at 2.89 Å and 3 Pd at 2.90 Å"}, "lowest_mixture_of_other_formulas": [{"formula": "Ca2Ni7", "space_group": "R-3m", "share_of_atoms": 0.375, "formation_energy_eV_per_atom": -0.105, "structure_is_from": "the Materials Project"}, {"formula": "CaPd", "space_group": "Cmcm", "share_of_atoms": 0.333, "formation_energy_eV_per_atom": -0.67, "structure_is_by_analogy": true}, {"formula": "Ni", "share_of_atoms": 0.292}], "energy_above_that_mixture_meV_per_atom": 63}, "structure": {"cell": {"a": 5.014, "c": 24.886}, "sites": [["Ca", "3a", 0, 0, 0], ["Ca", "6c", 0, 0, 0.1404], ["Ni", "3b", 0, 0, 0.5], ["Ni", "18h", 0.1658, 0.8342, 0.4188], ["Pd", "6c", 0, 0, 0.3322]], "relaxed_in": "r²SCAN", "before_relaxation": {"source": "a calculated one from the Open Quantum Materials Database", "space_group": "R-3m", "cell": {"a": 5.052, "c": 24.945}, "sites": [["Ca", "3a", 0, 0, 0], ["Ca", "6c", 0, 0, 0.1405], ["Ni", "3b", 0, 0, 0.5], ["Ni", "18h", 0.1661, 0.8339, 0.4194], ["Pd", "6c", 0, 0, 0.3323]]}}, "notes_on_the_results": {"notes": ["The formation energy is relative to fcc Ca, ferromagnetic fcc Ni and fcc Pd (ferromagnetic in r²SCAN, unlike the real metal; the moments lower that metal by about 10 meV per Pd atom).", "The magnetic order is undecided, since the lowest states are too close to rank with confidence."]}, "run_times": {"relaxation_and_ground_state": ["The learned potential PET-OMat, first guess at the structure, which DFT may not use (12 atoms): 10 s on 4 vCPUs (AMD EPYC).", "r²SCAN single point, 5 runs (12 atoms): from 13 s (50 k-points, spin-polarised) to 45 s (256 k-points, spin-polarised, light settings) on 4 vCPUs (AMD EPYC), summing to 2.0 min.", "r²SCAN single point, 19 runs (spin-polarised): from 11 s (12 atoms, 512 k-points) to 1.8 min (24 atoms, 128 k-points, light settings) on 16 vCPUs, summing to 9.9 min.", "r²SCAN relaxation, 2 runs (256 k-points, spin-polarised): 16 s (12 atoms, 5 steps) and 45 s (24 atoms, 4 steps) on 16 vCPUs (AMD EPYC).", "r²SCAN single point with band energies (12 atoms, 512 k-points, bands at 150 k-points, spin-polarised): 22 s on 16 vCPUs (AMD EPYC).", "Together these used 3.2 vCPU-hours."]}}